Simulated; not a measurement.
{"formula": "CaZn7O8", "space_group": "P3m1", "property": "Seebeck coefficient against doping and temperature", "of": {"carriers": "electrons"}, "method": {"name": "Boltzmann equation at a constant relaxation time, on HSE06's bands with spin–orbit coupling, as our own script fitted them to its levels and r²SCAN's", "program": "The DFT code and BoltzTraP2 26.3.1", "known_error": "In our only tests with gaps over 1 eV in r²SCAN, on three oxides and TiCoSb, whose gaps reach 2.2 eV, it fell short of all 14 measured coefficients, typically by a third."}, "notes": ["BoltzTraP2 interpolated the bands from 66 k-points that symmetry leaves distinct, and misses further points near the edges by about 1 meV.", "Each mass is that of one parabolic band with as many electrons and the same conductivity or Seebeck coefficient.", "The values without an axis are for grains of all orientations side by side.", "While one sign of carrier conducts, the coefficient depends on how the relaxation time changes with energy, and not on its length. The second set of values has scattering in proportion to the density of states, which in doped crystals missed measurements by more, nearly always falling short, and sometimes had the wrong sign.", "The highest power factor is sought among the dopings of 10¹⁷ to 10²¹ per cm³ that give the coefficient the carriers' own sign, and leave the Fermi level within 0.5 eV of the gap.", "Doping only moves the Fermi level in the static crystal's bands, which is crude at 10²¹ per cm³. Phonon drag and polarons are left out, and whether the crystal can be so doped or so heated isn't calculated.", "The remaining notes are on the crystal's structure and ground state.", "The gap of an oxide of Zn, Cd, In or tetravalent Sn in r²SCAN is often half the real one."], "caution": "Some of these results are doubtful; see the notes after them.", "structure": {"cell": {"a": 6.603, "c": 5.249}, "sites": [["Ca", "1a", 0, 0, 0], ["Zn", "1b", "1/3", "2/3", 0.4979], ["Zn", "3d", 0.5001, 0.4999, 0.9969], ["Zn", "3d", 0.8285, 0.1715, 0.5015], ["O", "1a", 0, 0, 0.4311], ["O", "1b", "1/3", "2/3", 0.88], ["O", "3d", 0.4987, 0.5013, 0.3769], ["O", "3d", 0.8196, 0.1804, 0.8735]], "relaxed_in": "r²SCAN", "starting_structure": "a calculated one, made by putting other elements into a structure from the Materials Project or the Crystallography Open Database and relaxing it with the learned potential PET-OMat"}, "values": {"net_doping_per_cm3": [1e+18, 1e+19, 1e+20, 1e+21], "seebeck_coefficient_microvolt_per_K": {"300 K": [-327, -146, -40, null], "600 K": [-417, -226, -77, null], "900 K": [-471, -277, -110, null]}, "seebeck_coefficient_with_scattering_by_density_of_states_microvolt_per_K": {"300 K": [-278, -108, -22, null], "600 K": [-367, -179, -46, null], "900 K": [-419, -226, -70, null]}, "seebeck_coefficient_by_axis_microvolt_per_K": {"a": {"300 K": [-327, -146, -40, null], "600 K": [-417, -226, -77, null], "900 K": [-471, -276, -110, null]}, "c": {"300 K": [-327, -147, -40, null], "600 K": [-417, -226, -78, null], "900 K": [-472, -277, -111, null]}}, "conductivity_over_relaxation_time_1e18_per_ohm_m_s": {"300 K": [0.1, 0.99, 8.9, null], "600 K": [0.097, 0.96, 8.8, null], "900 K": [0.094, 0.93, 8.6, null]}, "conductivity_over_relaxation_time_by_axis_1e18_per_ohm_m_s": {"a": {"300 K": [0.1, 1.0, 9.0, null], "600 K": [0.099, 0.97, 8.9, null], "900 K": [0.095, 0.94, 8.7, null]}, "c": {"300 K": [0.098, 0.96, 8.7, null], "600 K": [0.094, 0.93, 8.6, null], "900 K": [0.091, 0.9, 8.4, null]}}, "fermi_level_above_the_conduction_band_bottom_eV": {"300 K": [-0.03, 0.05, 0.27, null], "600 K": [-0.12, 0.01, 0.26, null], "900 K": [-0.23, -0.04, 0.24, null]}, "conductivity_mass_in_electron_masses": {"300 K": [0.28, 0.28, 0.32, null], "600 K": [0.29, 0.29, 0.32, null], "900 K": [0.3, 0.3, 0.33, null]}, "seebeck_mass_in_electron_masses": {"300 K": [0.27, 0.27, 0.29, null], "600 K": [0.28, 0.28, 0.29, null], "900 K": [0.28, 0.28, 0.29, null]}, "highest_power_factor_over_relaxation_time_1e10_W_per_m_K2_s": {"300 K": 2.1, "600 K": 5.9, "900 K": 11}, "doping_at_that_power_factor_per_cm3": {"300 K": 1e+19, "600 K": 4e+19, "900 K": 7e+19}, "seebeck_coefficient_at_that_power_factor_microvolt_per_K": {"300 K": -131, "600 K": -134, "900 K": -136}, "gap_of_these_bands_eV": 2.8}, "ground_state": {"method": "r²SCAN", "program": "dft", "energy_above_hull_meV_per_atom": 39, "magnetic_order": "none"}, "notes_on_the_results": {"notes": ["The bands are r²SCAN's, corrected by a fit to HSE06's own levels at 40 k-points. Near the edges the fit misses a point that is left out of it by about 2 meV, on average.", "The bands have a gap of 2.80 eV, against a gap of 1.53 eV in r²SCAN with spin–orbit coupling.", "Within 0.3 eV of their bottom, the conduction bands have minima at Γ (one valley).", "A null Seebeck coefficient at one doping is where the Fermi level would lie over 0.5 eV beyond the gap, which wasn't calculated."]}, "run_times": {"this_property": ["r²SCAN+SOC single point with band energies, 5 runs (16 atoms, 60 k-points): from 13 s (bands at 10 k-points) to 24 s (bands at 32 k-points) on 16 vCPUs (AMD EPYC), summing to 92 s.", "Gaussian-process model of a hybrid's correction to the bands, 3 runs: 1 s each on 4 vCPUs (AMD EPYC), summing to 3 s.", "HSE06+SOC single point with band energies, 3 runs (16 atoms, 36 k-points, light settings): from 4.2 min (bands at 9 k-points) to 5.5 min (bands at 12 k-points) on 16 vCPUs (AMD EPYC), summing to 14 min.", "BoltzTraP2, band interpolation and Boltzmann transport (16 atoms, 24 bands, 66 irreducible k-points): 10 s on 4 vCPUs (AMD EPYC).", "BoltzTraP2, band interpolation and search for valleys (16 atoms, 24 bands, 66 irreducible k-points): 3 s on 4 vCPUs (AMD EPYC).", "Together these used 4.1 vCPU-hours."]}}